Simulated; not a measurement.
{"formula": "Hf3V4P4", "space_group": "Immm", "property": "relaxed structure and formation energy", "method": {"name": "r²SCAN", "program": "dft", "known_error": "On compounds other than oxides and halides in our tests, it missed measured formation enthalpies by 0.06 eV per atom and volumes by 1.6% on average. Its competing phases and elements may have used any of our builds. Put on one zero, their energies agreed within 0.13 meV per atom in nine of ten, but about one magnetic run in fifty ended in another state."}, "notes": ["A learned potential took the relaxation's first steps, and DFT finished it. No distortion of lower symmetry was looked for, except any that an order of spins or orbitals brings, so the crystal may be unstable against one.", "The values with spin–orbit coupling rest on a further run, with no atom moved. All the others leave it out.", "The hull is built from a list of measured and predicted phases of these elements, in the same method. Most of those were relaxed by a learned potential and then loosely by DFT, which in a few left the potential's cell as it was.", "In our tests the cohesive energies of 22 transition metals missed by 0.4 eV per atom on average, and a compound carries its elements' errors in proportion.", "The states at the Fermi level are averaged over about 0.1 eV.", "A label such as Hf1 counts that element's sites, in the structure's order.", "Our list of phases has no other structure of this formula, so none was compared."], "structure": {"cell": {"a": 3.445, "b": 7.281, "c": 12.925}, "sites": [["Hf", "2a", 0, 0, 0], ["Hf", "4j", 0.5, 0, 0.3849], ["V", "8l", 0, 0.3024, 0.3231], ["P", "4h", 0, 0.2071, 0.5], ["P", "4i", 0, 0, 0.231]], "relaxed_in": "r²SCAN", "before_relaxation": {"source": "a calculated one from the Alexandria database", "space_group": "Immm", "cell": {"a": 3.455, "b": 7.301, "c": 12.997}, "sites": [["Hf", "2a", 0, 0, 0], ["Hf", "4j", 0.5, 0, 0.3848], ["V", "8l", 0, 0.3029, 0.3238], ["P", "4h", 0, 0.2064, 0.5], ["P", "4i", 0, 0, 0.2317]]}}, "values": {"formation_energy_eV_per_atom": -1.054, "energy_above_hull_meV_per_atom": 90, "cohesive_energy_eV_per_atom": 5.72, "band_gap_eV": 0.0, "states_at_fermi_level_per_eV_per_atom": 0.59, "unenhanced_sommerfeld_coefficient_mJ_per_K2_per_mol_of_atoms": 1.38, "density_g_per_cm3": 8.84, "volume_Å3_per_atom": 14.74, "magnetic_order": "none", "formation_energy_with_spin_orbit_eV_per_atom": -1.054, "band_gap_with_spin_orbit_eV": 0.0, "states_at_fermi_level_with_spin_orbit_per_eV_per_atom": 0.58, "dimensions_of_bonding": 3, "is_polar": false, "nearest_neighbours_Å": {"V–P": 2.35, "Hf–P": 2.63}, "neighbours": {"Hf1": "6 P (4 at 2.74 and 2 at 2.99 Å), 8 V at 3.20 Å and 2 Hf at 3.44 Å [HfP₆ octahedron, angles 78 to 102°]", "Hf2": "6 P (2 at 2.63 and 4 at 2.73 Å), 6 V (4 at 2.91 and 2 at 3.05 Å) and 3 Hf (1 at 2.98 and 2 at 3.44 Å) [distorted HfP₆ trigonal prism]", "V": "4 P (2 at 2.35, 1 at 2.39 and 1 at 2.50 Å), 3 V (2 at 2.67 and 1 at 2.88 Å) and 5 Hf (2 at 2.91, 1 at 3.05 and 2 at 3.20 Å) [VP₄ tetrahedron, angles 94 to 118°]", "P1": "2 V at 2.39 Å (146° apart) and 6 Hf (4 at 2.73 and 2 at 2.74 Å)", "P2": "6 V (4 at 2.35 and 2 at 2.50 Å) and 3 Hf (2 at 2.63 and 1 at 2.99 Å)"}, "lowest_mixture_of_other_formulas": [{"formula": "HfVP", "space_group": "Pnma", "share_of_atoms": 0.623, "formation_energy_eV_per_atom": -1.173, "structure_is_from": "the Materials Project"}, {"formula": "V12P7", "space_group": "P-6", "share_of_atoms": 0.247, "formation_energy_eV_per_atom": -0.916, "structure_is_from": "the Materials Project"}, {"formula": "HfP", "space_group": "P6_3/mmc", "share_of_atoms": 0.13, "formation_energy_eV_per_atom": -1.437, "structure_is_from": "the Materials Project"}], "energy_above_that_mixture_meV_per_atom": 90}, "notes_on_the_results": {"notes": ["Through its 6 P, Hf1 shares edges with 6 Hf and 8 V, and corners with 12 Hf (Hf–P–Hf 139 to 146°) and 4 V. Through its 6 P, Hf2 shares faces with 3 Hf, edges with 4 Hf and 6 V, and corners with 6 Hf (Hf–P–Hf 139 to 146°) and 8 V. Through its 4 P, V shares edges with 5 Hf and 3 V, and corners with 5 Hf and 10 V (V–P–V 94 to 146°).", "The formation energy is relative to hcp Hf, bcc V and black P (measured enthalpies usually start from red P or else from white P, which lies higher).", "No lower state came from starting with parallel or opposed spins."]}, "run_times": {"relaxation_and_ground_state": ["The learned potential PET-OMat, first guess at the structure, which DFT may not use (11 atoms): 13 s on 4 vCPUs (AMD EPYC).", "r²SCAN single point, 8 runs (11 atoms): from 19 s (225 k-points, light settings) to 1.7 min (225 k-points, spin-polarised, light settings) on 4 vCPUs (Intel Xeon), summing to 5.8 min.", "r²SCAN single point, 4 runs: from 12 s (11 atoms, 648 k-points) to 48 s (22 atoms, 120 k-points, spin-polarised, light settings) on 16 vCPUs, summing to 97 s.", "r²SCAN relaxation (11 atoms, 225 k-points, 5 steps): 8 s on 16 vCPUs (AMD EPYC).", "r²SCAN single point with band energies (11 atoms, 288 k-points, bands at 249 k-points): 8 s on 16 vCPUs (AMD EPYC).", "r²SCAN single point with density of states (11 atoms, 135 k-points, 1,080-point k-mesh for the density of states): 12 s on 16 vCPUs (AMD EPYC).", "r²SCAN+SOC single point with density of states (11 atoms, 135 k-points, 1,080-point k-mesh for the density of states): 31 s on 16 vCPUs (AMD EPYC).", "Together these used 66 vCPU-minutes."]}}